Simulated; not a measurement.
{"formula": "Nd3Ni13B2", "space_group": "P6/mmm", "property": "relaxed structure and ground state", "method": {"name": "rVV10", "program": "VASP 6.6.1", "in_general": "The crystal is relaxed with density functional theory in VASP, a plane-wave PAW code, using rVV10, a nonlocal van der Waals functional, with spin. DFT starts from a learned potential's guess (PET-MAD or PET-OMat) where that lies near the starting structure, and from the starting structure too where the guess goes far. A few collinear magnetic orders are tried wherever a moment survives, and the relaxation keeps the starting symmetry unless such an order lowers it. All this is at 0 K, for perfectly ordered crystals, without zero-point energy, spin–orbit coupling or a Hubbard U. VASP gives the energies, forces and stresses, and our own optimiser moves the atoms and the cell, with the stress corrected for the finite cutoff.", "caveats": ["Holding 4f in the core can leave false steps in formation energy against La and Lu, which keep it in the valence. We haven't measured them in rVV10. A frozen 4f shell overstates the lanthanides' contraction. In our r²SCAN tests against measured cells, insulators' volumes were typically 2% too large with Pr or Nd and 1 to 2% too small with Dy to Tm, against 0.5% too large with Y, La or Lu.", "This functional's exchange is a GGA's, which makes a magnetic insulator's gap far too narrow, or closes it. In our test rev-vdW-DF2 gave NiCl₂ 1.0 eV, where HSE06 gave 4.2.", "Our PAW files hold the 4f electrons of Nd in the core, as those of a trivalent ion, so its 4f moments and levels are left out unless a method treats that shell by name."]}, "notes": ["Nd is calculated as trivalent, with its 4f electrons held in the core, so their moment and levels are left out.", "Holding 4f in the core can leave false steps in formation energy against La and Lu, which keep it in the valence. We haven't measured them in rVV10. A frozen 4f shell overstates the lanthanides' contraction. In our r²SCAN tests against measured cells, insulators' volumes were typically 2% too large with Pr or Nd and 1 to 2% too small with Dy to Tm, against 0.5% too large with Y, La or Lu.", "This functional's exchange is a GGA's, which makes a magnetic insulator's gap far too narrow, or closes it. In our test rev-vdW-DF2 gave NiCl₂ 1.0 eV, where HSE06 gave 4.2."], "structure": {"cell": {"a": 5.066, "c": 10.995}, "sites": [["Nd", "1a", 0, 0, 0], ["Nd", "2e", 0, 0, 0.3281], ["Ni", "3g", 0.5, 0, 0.5], ["Ni", "4h", "1/3", "2/3", 0.3188], ["Ni", "6i", 0.5, 0, 0.1324], ["B", "2c", "1/3", "2/3", 0]], "relaxed_in": "rVV10", "starting_structure": "a measured one from the Crystallography Open Database", "before_relaxation": {"space_group": "P6/mmm", "cell": {"a": 5.005, "c": 10.904}, "sites": [["Nd", "1a", 0, 0, 0], ["Nd", "2e", 0, 0, 0.328], ["Ni", "3g", 0.5, 0, 0.5], ["Ni", "4h", "1/3", "2/3", 0.323], ["Ni", "6i", 0.5, 0, 0.134], ["B", "2c", "1/3", "2/3", 0]]}}, "values": {"volume_Å3_per_atom": 13.58, "density_g_per_cm3": 8.27, "formation_energy_eV_per_atom": -0.358, "band_gap_eV": 0.0, "magnetic_order_without_4f_moments": "ferromagnetic", "net_spin_moment_without_4f_moments_μB_per_formula_unit": 1.26, "largest_atomic_spin_moment_without_4f_moments_μB": 0.27}, "measured": ["Measured at an unlisted temperature: a = 5.005 Å and c = 10.904 Å (Dopovidi Akademii Nauk Ukrains'koi RSR, Seriya A: Fiziko-Matematichni Ta Tekhnichni Nauki 43, 87, 1981; COD 1510785). The relaxed volume is 3.3% larger. In the measured cell, the relaxed fractional coordinates put every atom within 0.05 Å of its measured place."], "notes_on_the_results": {"notes": ["Relaxed Nd₃Ni₁₃B₂: space group P6/mmm, 18 atoms in the primitive cell, 13.58 Å³ per atom, 8.27 g/cm³", "Neighbours: Nd1 has 12 Ni at 2.92 Å, 6 B at 2.92 Å and 2 Nd at 3.61 Å. Nd2 has 18 Ni (6 at 2.93, 6 at 3.16 and 6 at 3.32 Å) and 2 Nd at 3.61 and 3.78 Å. Ni1 has 8 Ni (4 at 2.47 and 4 at 2.53 Å) and 4 Nd at 3.16 Å [icosahedron]. Ni2 has 9 Ni (3 at 2.47, 3 at 2.52 and 3 at 2.92 Å) and 3 Nd at 2.93 Å. Ni3 has 2 B at 2.06 Å (90° apart), 6 Ni (2 at 2.52 and 4 at 2.53 Å) and 4 Nd (2 at 2.92 and 2 at 3.32 Å) [1 more Ni at 2.91 Å]. B has 6 Ni at 2.06 Å and 3 Nd at 2.92 Å [BNi₆Nd₃ tricapped trigonal prism].", "Formation energy: −0.358 eV per atom, from double hcp Nd (space group P6_3/mmc), ferromagnetic fcc Ni (space group Fm-3m) and α-rhombohedral B (space group R-3m).", "Magnetism: undecided, since the lowest states are too close to rank with confidence. One has opposed spins and no net moment, and the results here are for another, which is ferromagnetic, with a net moment of 1.26 μB per formula unit (μ₀M = 0.060 T). The moments within atomic spheres, whose radii are about 0.4 of each atom's shortest bond and so grow with it, are Ni1 0.27, Ni2 0.16 μB. DFT often gives a metal weak moments that the real one lacks, so these may not be real. Nd's 4f moment is left out, since its 4f electrons are held in the core.", "No state is clearly lower than this one, of those found from 15 collinear starts. On the structure relaxed from parallel spins, rougher runs with fewer k-points give the states these energies in meV per magnetic atom, by the share of Ni2–Ni2 pairs that are opposed: all at 7.01 Å, −0.2; parallel, 0; no moments, +3.5. With the full k-points, and relaxed only where that promised a gain, the best other state lies 0.8 meV per magnetic atom lower. That is within these runs' error, and here parallel spins are shown. The atoms that count as magnetic here are 54% of the Ni.", "Band gap (rVV10): none, so it is a metal. The density of states at the Fermi level, averaged over about 0.1 eV, is 0.74 per eV per atom. Its spin polarisation is 41%, in favour of the minority spin."]}, "run_times": {"this_calculation": ["The learned potential PET-OMat, first guess at the structure, which DFT may not use (18 atoms): 7 s on 4 vCPUs (AMD EPYC).", "VASP, rVV10 single point, 19 runs: from 1.7 min (18 atoms, 147 k-points, light settings) to 34 min (36 atoms, 128 k-points, spin-polarised) on 32 vCPUs, summing to 2.4 h.", "The learned potential PET-OMat, finite-difference Hessian to precondition DFT's relaxation (18 atoms): 10 s on 4 vCPUs (AMD EPYC).", "VASP, rVV10 relaxation (18 atoms, 108 k-points, spin-polarised, 3 steps): 11 min on 32 vCPUs (AMD EPYC).", "VASP, rVV10 single point with band energies (18 atoms, 256 k-points, bands at 72 k-points, spin-polarised): 23 min on 32 vCPUs (AMD EPYC).", "Together these used 94 vCPU-hours."]}}